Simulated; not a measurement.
{"material": "NiSb₂ on Ge(001)", "family": "metallic compounds on silicon and germanium", "design": {"semiconductor": "Ge", "face": "(001)", "contact": "NiSb2"}, "name": "NiSb₂ on Ge(001)", "semiconductor": "Ge", "semiconductor_face": "(001)", "contact": "NiSb2", "contact_structure": "relaxed from COD 9012553", "contact_space_group": "Pnnm", "spin": "none, so any magnetic order is left out", "terminating_element": null, "segregated_element": null, "method": "Periodic cells of alternating semiconductor and contact, each with two interfaces and its own orientation of the contact, which takes the strain. The learned potential PET-MAD chose each cell's endings and arrangement. Our DFT code then relaxed all but the semiconductor's middle in r²SCAN (PAW, 480 eV). A barrier joins r²SCAN's Fermi level to the bulk's HSE06 band edges through the electrostatic potential in that middle, with spin–orbit coupling in the valence edge. It and the interface energy are means of the cell's two interfaces. The interface energy is against the bulk semiconductor and the strained contact, whose strain energy is the learned potential's, at the chemical potentials given, which are in the middle of any range that is left free, and against the pure element for any added atoms. That with no reservoir has each cell at the potentials that favour it least, of those that the two crystals allow. A relaxation has settled once its forces are under 0.12 eV/Å and the next step promises under 0.03 eV, or once they are under 0.35 eV/Å and two steps have gained under 0.03 eV.", "check_against_measurements": {"summary": "This method failed its comparison with measurements on such contacts. Against published barriers of 12 compound contacts on Si and Ge, half of them sputtered nitrides and most with one reading, it was 0.30 eV off (root mean square). The difference between two contacts was 0.36 eV off, which is worse than the 0.26 eV of predicting none, and had the right sign in only 7 of 18 pairs that differ by 0.2 eV or more. Three of the nitrides, including the worst miss, had an amorphous layer at the interface, which the calculation lacks, but it fails without them too. SiGe and interface energies are unchecked. So these values are this method's, and aren't known to be a real contact's.", "properties": {}}, "known_limit": "In the comparison with measurements, six of the seven contacts on Ge whose electron barriers were calculated under 0.35 eV measure 0.49 to 0.60 eV. So a low calculated electron barrier on Ge, or a high one for holes, is probably not a real contact's.", "notes": ["every interface is clean and at 0 K; the search lets the outer 3 to 4 Å of each crystal mix, which for a reactive metal can take up most or all of the contact, as that may be only 11 Å thick", "the search is short and can miss the lowest arrangement, and the barriers have no image lowering or band bending", "the k-mesh is shifted to leave out the zone's centre, so states at a band's very edge aren't sampled; a negative barrier means that the Fermi level lies in the band, and its size is rough", "VASP supplied the band edges' small steps from the k-mesh to the true extrema, and the spin–orbit shift"], "caution": "Some of these results are doubtful; see the notes after them.", "electron_barrier_eV": 0.68, "hole_barrier_eV": -0.03, "hse06_band_gap_eV": 0.65, "interface_energy_J_per_m2": 0.66, "interface_energy_with_no_reservoir_J_per_m2": 0.75, "values_are": "means over the cells", "cells_without_a_result": 0, "barrier_standard_error_eV": 0.1, "barrier_standard_error_is": "from the 0.14 eV by which such a contact's cells usually scatter", "chemical_potentials_against_the_elements_eV": {"Ge": 0.0, "Ni": -0.29, "Sb": -0.15}, "cells": [{"contact_face": "(110)", "contact_strains_percent": [3.7, -1.8], "area_angstrom2": 64.4, "formula": "Ge64Ni16Sb28", "electron_barrier_eV": 0.66, "hole_barrier_eV": -0.01, "interface_energy_J_per_m2": 0.52, "k_mesh": [4, 4, 1], "largest_force_eV_per_angstrom": 0.07, "relaxation_settled": true, "thickest_mixed_layer_angstrom": 0.0, "contact_atoms": 44, "contact_atoms_over_3.6_angstrom_from_the_semiconductors": 28, "structure_from_the_learned_potential": {"lattice_angstrom": [[8.027, 0.0, 0.0], [0.0, 8.027, 0.0], [-2.019, -1.876, 37.085]], "species": ["Sb", "Sb", "Sb", "Sb", "Sb", "Sb", "Ni", "Ni", "Ni", "Ni", "Sb", "Sb", "Ge", "Ge", "Ge", "Ge", "Ge", "Ge", "Ge", "Ge", "Ge", "Ge", "Ge", "Ge", "Ge", "Ge", "Ge", "Ge", "Ge", "Ge", "Ge", "Ge", "Ge", "Ge", "Ge", "Ge", "Ge", "Ge", "Ge", "Ge", "Ge", "Ge", "Ge", "Ge", "Ge", "Ge", "Ge", "Ge", "Ge", "Ge", "Ge", "Ge", "Ge", "Ge", "Ge", "Ge", "Ge", "Ge", "Ge", "Ge", "Ge", "Ge", "Ge", "Ge", "Ge", "Ge", "Ge", "Ge", "Ge", "Ge", "Ge", "Ge", "Ge", "Ge", "Ge", "Ge", "Sb", "Sb", "Ni", "Ni", "Ni", "Ni", "Sb", "Sb", "Sb", "Sb", "Sb", "Sb", "Sb", "Sb", "Ni", "Ni", "Ni", "Ni", "Sb", "Sb", "Sb", "Sb", "Sb", "Sb", "Sb", "Sb", "Ni", "Ni", "Ni", "Ni", "Sb", "Sb"], "cartesian_positions_angstrom": [[2.01, 6.74, -14.303], [6.023, 6.74, -14.303], [2.012, 1.471, -13.427], [6.026, 1.471, -13.427], [8.031, 4.105, -12.366], [4.018, 4.105, -12.366], [2.012, 5.688, -12.05], [6.026, 5.688, -12.05], [8.032, 1.678, -11.717], [4.019, 1.678, -11.717], [8.032, 7.172, -11.386], [4.019, 7.172, -11.386], [6.027, 1.924, -10.268], [2.014, 1.923, -10.268], [2.011, 6.056, -9.744], [6.024, 6.056, -9.744], [6.025, 3.863, -8.613], [2.012, 3.863, -8.613], [6.026, 0.133, -8.49], [2.013, 0.133, -8.49], [8.031, 3.982, -7.158], [4.018, 3.982, -7.158], [8.032, 0.033, -7.077], [4.019, 0.033, -7.077], [4.014, 6.008, -5.706], [4.014, 2.022, -5.664], [0.001, 6.008, -5.706], [0.001, 2.022, -5.664], [6.02, 2.007, -4.257], [6.02, 6.02, -4.257], [2.007, 2.007, -4.257], [2.007, 6.02, -4.257], [6.02, 4.013, -2.838], [6.02, 8.027, -2.838], [2.007, 4.013, -2.838], [2.007, 8.027, -2.838], [0.0, 0.0, -1.419], [0.0, 4.013, -1.419], [4.013, 0.0, -1.419], [4.013, 4.013, -1.419], [0.0, 2.007, 0.0], [0.0, 6.02, 0.0], [4.013, 2.007, 0.0], [4.013, 6.02, 0.0], [2.007, 6.02, 1.419], [2.007, 2.007, 1.419], [6.02, 6.02, 1.419], [6.02, 2.007, 1.419], [2.007, 8.027, 2.838], [2.007, 4.013, 2.838], [6.02, 8.027, 2.838], [6.02, 4.013, 2.838], [4.013, 4.013, 4.257], [4.013, 0.0, 4.257], [8.027, 4.013, 4.257], [8.027, 0.0, 4.257], [4.009, 6.012, 5.667], [4.01, 2.015, 5.702], [8.022, 6.012, 5.667], [8.024, 2.015, 5.702], [2.001, 6.004, 7.08], [6.014, 6.004, 7.08], [2.003, 2.021, 7.145], [6.015, 2.021, 7.145], [2.0, 7.988, 8.504], [6.014, 7.988, 8.504], [2.0, 4.051, 8.586], [6.014, 4.051, 8.586], [4.007, 7.887, 9.915], [-0.006, 7.887, 9.916], [4.005, 4.165, 10.04], [8.019, 4.166, 10.041], [3.999, 1.965, 11.164], [8.012, 1.965, 11.164], [8.017, 6.098, 11.698], [4.003, 6.098, 11.697], [1.994, 0.854, 12.812], [6.007, 0.854, 12.812], [1.994, 6.348, 13.143], [6.008, 6.348, 13.143], [4.0, 2.335, 13.471], [8.013, 2.336, 13.471], [6.008, 3.92, 13.794], [1.994, 3.92, 13.794], [4.001, 6.546, 14.849], [8.014, 6.546, 14.849], [4.002, 1.277, 15.723], [8.015, 1.277, 15.723], [6.008, 3.967, 16.674], [1.995, 3.967, 16.674], [6.008, 1.492, 17.322], [1.995, 1.492, 17.322], [4.001, 5.511, 17.221], [8.014, 5.511, 17.221], [6.009, 7.04, 17.811], [1.996, 7.04, 17.811], [4.001, 1.674, 18.961], [8.015, 1.674, 18.961], [4.004, 4.466, 19.545], [8.017, 4.466, 19.545], [6.01, 7.135, 20.704], [1.997, 7.135, 20.704], [6.01, 4.655, 21.182], [1.997, 4.655, 21.182], [4.003, 0.636, 21.288], [8.016, 0.636, 21.288], [6.011, 2.182, 21.84], [1.997, 2.182, 21.84]]}, "structure_relaxed_in_r2scan": {"lattice_angstrom": [[8.027, 0.0, 0.0], [0.0, 8.027, 0.0], [-2.023, -1.974, 37.081]], "species": ["Sb", "Sb", "Sb", "Sb", "Sb", "Sb", "Ni", "Ni", "Ni", "Ni", "Sb", "Sb", "Ge", "Ge", "Ge", "Ge", "Ge", "Ge", "Ge", "Ge", "Ge", "Ge", "Ge", "Ge", "Ge", "Ge", "Ge", "Ge", "Ge", "Ge", "Ge", "Ge", "Ge", "Ge", "Ge", "Ge", "Ge", "Ge", "Ge", "Ge", "Ge", "Ge", "Ge", "Ge", "Ge", "Ge", "Ge", "Ge", "Ge", "Ge", "Ge", "Ge", "Ge", "Ge", "Ge", "Ge", "Ge", "Ge", "Ge", "Ge", "Ge", "Ge", "Ge", "Ge", "Ge", "Ge", "Ge", "Ge", "Ge", "Ge", "Ge", "Ge", "Ge", "Ge", "Ge", "Ge", "Sb", "Sb", "Ni", "Ni", "Ni", "Ni", "Sb", "Sb", "Sb", "Sb", "Sb", "Sb", "Sb", "Sb", "Ni", "Ni", "Ni", "Ni", "Sb", "Sb", "Sb", "Sb", "Sb", "Sb", "Sb", "Sb", "Ni", "Ni", "Ni", "Ni", "Sb", "Sb"], "cartesian_positions_angstrom": [[2.011, 6.789, -14.266], [6.024, 6.789, -14.266], [2.011, 1.554, -13.44], [6.024, 1.554, -13.44], [8.032, 4.071, -12.366], [4.018, 4.071, -12.366], [2.012, 5.658, -12.044], [6.025, 5.658, -12.044], [8.031, 1.667, -11.74], [4.018, 1.667, -11.74], [8.031, 7.162, -11.435], [4.018, 7.162, -11.435], [6.023, 1.915, -10.27], [2.01, 1.915, -10.27], [2.01, 6.043, -9.739], [6.023, 6.043, -9.739], [6.022, 3.84, -8.609], [2.009, 3.84, -8.609], [6.023, 0.142, -8.503], [2.009, 0.142, -8.503], [8.028, 3.97, -7.153], [4.015, 3.97, -7.153], [8.029, 0.022, -7.081], [4.016, 0.022, -7.081], [4.014, 5.999, -5.708], [4.014, 2.01, -5.664], [0.0, 5.999, -5.708], [0.0, 2.01, -5.664], [6.02, 2.007, -4.257], [6.02, 6.02, -4.257], [2.007, 2.007, -4.257], [2.007, 6.02, -4.257], [6.02, 4.013, -2.838], [6.02, 8.027, -2.838], [2.007, 4.013, -2.838], [2.007, 8.027, -2.838], [0.0, 0.0, -1.419], [0.0, 4.013, -1.419], [4.013, 0.0, -1.419], [4.013, 4.013, -1.419], [0.0, 2.007, 0.0], [0.0, 6.02, 0.0], [4.013, 2.007, 0.0], [4.013, 6.02, 0.0], [2.007, 6.02, 1.419], [2.007, 2.007, 1.419], [6.02, 6.02, 1.419], [6.02, 2.007, 1.419], [2.007, 8.027, 2.838], [2.007, 4.013, 2.838], [6.02, 8.027, 2.838], [6.02, 4.013, 2.838], [4.013, 4.013, 4.257], [4.013, 0.0, 4.257], [8.027, 4.013, 4.257], [8.027, 0.0, 4.257], [4.01, 6.014, 5.667], [4.011, 2.015, 5.706], [8.024, 6.014, 5.667], [8.024, 2.015, 5.705], [2.003, 6.017, 7.079], [6.016, 6.017, 7.079], [2.003, 2.033, 7.15], [6.017, 2.033, 7.15], [2.001, 8.001, 8.506], [6.014, 8.001, 8.506], [2.002, 4.067, 8.583], [6.015, 4.067, 8.583], [4.007, 7.884, 9.929], [-0.006, 7.884, 9.928], [4.008, 4.196, 10.038], [8.021, 4.196, 10.037], [4.005, 1.988, 11.16], [8.018, 1.988, 11.16], [8.018, 6.118, 11.7], [4.005, 6.118, 11.701], [1.997, 0.88, 12.859], [6.01, 0.88, 12.859], [1.997, 6.375, 13.168], [6.011, 6.375, 13.168], [4.003, 2.385, 13.467], [8.017, 2.385, 13.467], [6.01, 3.971, 13.792], [1.997, 3.971, 13.792], [4.003, 6.5, 14.865], [8.017, 6.5, 14.865], [4.003, 1.266, 15.693], [8.016, 1.266, 15.693], [6.009, 3.939, 16.686], [1.996, 3.939, 16.686], [6.009, 1.464, 17.303], [1.996, 1.464, 17.303], [4.003, 5.485, 17.248], [8.016, 5.485, 17.248], [6.009, 7.013, 17.801], [1.996, 7.013, 17.801], [4.002, 1.654, 18.945], [8.016, 1.654, 18.945], [4.002, 4.449, 19.564], [8.016, 4.449, 19.564], [6.008, 7.114, 20.708], [1.995, 7.114, 20.708], [6.009, 4.634, 21.205], [1.995, 4.634, 21.205], [4.002, 0.613, 21.26], [8.015, 0.613, 21.26], [6.008, 2.157, 21.822], [1.995, 2.157, 21.822]]}}, {"contact_face": "(100)", "contact_strains_percent": [3.7, -4.6], "area_angstrom2": 96.6, "formula": "Ge106Ni24Sb40", "electron_barrier_eV": 0.69, "hole_barrier_eV": -0.04, "interface_energy_J_per_m2": 0.8, "rough_electron_barriers_at_the_semiconductors_upper_and_lower_faces_from_the_field_in_its_middle_eV": [0.63, 0.76], "k_mesh": [4, 2, 1], "largest_force_eV_per_angstrom": 0.064, "relaxation_settled": true, "thickest_mixed_layer_angstrom": 0.0, "contact_atoms": 64, "contact_atoms_over_3.6_angstrom_from_the_semiconductors": 40, "structure_from_the_learned_potential": {"lattice_angstrom": [[8.027, 0.0, 0.0], [0.0, 12.04, 0.0], [-4.023, 3.193, 39.11]], "species": ["Ni", "Ni", "Ni", "Ni", "Sb", "Sb", "Sb", "Sb", "Sb", "Sb", "Sb", "Sb", "Ni", "Ni", "Ni", "Ni", "Ge", "Ge", "Ge", "Ge", "Ge", "Ge", "Ge", "Ge", "Ge", "Ge", "Ge", "Ge", "Ge", "Ge", "Ge", "Ge", "Ge", "Ge", "Ge", "Ge", "Ge", "Ge", "Ge", "Ge", "Ge", "Ge", "Ge", "Ge", "Ge", "Ge", "Ge", "Ge", "Ge", "Ge", "Ge", "Ge", "Ge", "Ge", "Ge", "Ge", "Ge", "Ge", "Ge", "Ge", "Ge", "Ge", "Ge", "Ge", "Ge", "Ge", "Ge", "Ge", "Ge", "Ge", "Ge", "Ge", "Ge", "Ge", "Ge", "Ge", "Ge", "Ge", "Ge", "Ge", "Ge", "Ge", "Ge", "Ge", "Ge", "Ge", "Ge", "Ge", "Ge", "Ge", "Ge", "Ge", "Ge", "Ge", "Ge", "Ge", "Ge", "Ge", "Ge", "Ge", "Ge", "Ge", "Ge", "Ge", "Ge", "Ge", "Ge", "Ge", "Ge", "Ge", "Ge", "Ge", "Ge", "Ge", "Ge", "Ge", "Ge", "Ge", "Ge", "Ge", "Ge", "Ge", "Ni", "Ni", "Ni", "Sb", "Sb", "Ni", "Sb", "Sb", "Sb", "Sb", "Sb", "Sb", "Ni", "Ni", "Ni", "Ni", "Sb", "Sb", "Sb", "Sb", "Sb", "Sb", "Sb", "Sb", "Ni", "Ni", "Ni", "Ni", "Sb", "Sb", "Sb", "Sb", "Sb", "Sb", "Sb", "Sb", "Ni", "Ni", "Ni", "Ni", "Sb", "Sb", "Sb", "Sb", "Sb", "Sb", "Sb", "Sb"], "cartesian_positions_angstrom": [[1.972, 6.924, -15.084], [6.052, 6.929, -15.082], [6.023, 0.807, -14.73], [2.015, 0.805, -14.725], [4.013, 6.005, -13.924], [6.02, 3.108, -13.751], [2.015, 3.106, -13.743], [8.025, 6.243, -13.653], [1.833, 8.929, -13.476], [6.206, 8.938, -13.477], [8.03, 0.121, -13.124], [4.021, 0.176, -13.088], [4.022, 8.102, -12.605], [8.029, 3.962, -12.654], [4.02, 4.009, -12.592], [8.035, 9.887, -11.931], [4.023, 10.038, -11.377], [8.029, 2.15, -11.284], [4.017, 2.175, -11.269], [4.023, 6.042, -11.232], [8.037, 5.535, -11.035], [6.312, 10.065, -10.249], [1.731, 10.066, -10.252], [2.008, 1.97, -9.868], [6.026, 1.971, -9.866], [2.037, 6.048, -9.814], [6.01, 6.049, -9.815], [6.068, 8.168, -8.597], [1.975, 8.169, -8.599], [6.071, 11.937, -8.585], [1.963, 11.938, -8.585], [2.03, 3.993, -8.454], [6.009, 3.994, -8.454], [4.02, 8.089, -7.186], [4.017, 11.974, -7.184], [8.034, 8.066, -7.117], [8.03, 12.034, -7.1], [8.032, 4.022, -7.06], [4.019, 4.002, -7.031], [4.014, 1.948, -5.697], [4.014, 6.069, -5.703], [4.014, 10.031, -5.686], [0.001, 2.001, -5.671], [0.001, 6.052, -5.68], [0.001, 10.044, -5.667], [6.02, 10.033, -4.257], [6.02, 2.007, -4.257], [6.02, 6.02, -4.257], [2.007, 10.033, -4.257], [2.007, 2.007, -4.257], [2.007, 6.02, -4.257], [6.02, 12.04, -2.838], [6.02, 4.013, -2.838], [6.02, 8.027, -2.838], [2.007, 12.04, -2.838], [2.007, 4.013, -2.838], [2.007, 8.027, -2.838], [0.0, 8.027, -1.419], [0.0, 0.0, -1.419], [0.0, 4.013, -1.419], [4.013, 8.027, -1.419], [4.013, 0.0, -1.419], [4.013, 4.013, -1.419], [0.0, 10.033, 0.0], [0.0, 2.007, 0.0], [0.0, 6.02, 0.0], [4.013, 10.033, 0.0], [4.013, 2.007, 0.0], [4.013, 6.02, 0.0], [2.007, 6.02, 1.419], [2.007, 10.033, 1.419], [2.007, 2.007, 1.419], [6.02, 6.02, 1.419], [6.02, 10.033, 1.419], [6.02, 2.007, 1.419], [2.007, 8.027, 2.838], [2.007, 12.04, 2.838], [2.007, 4.013, 2.838], [6.02, 8.027, 2.838], [6.02, 12.04, 2.838], [6.02, 4.013, 2.838], [4.013, 4.013, 4.257], [4.013, 8.027, 4.257], [4.013, 0.0, 4.257], [8.027, 4.013, 4.257], [8.027, 8.027, 4.257], [8.027, 0.0, 4.257], [4.014, 6.038, 5.688], [4.01, 10.034, 5.685], [4.017, 1.987, 5.68], [8.018, 6.038, 5.688], [8.022, 10.034, 5.685], [8.017, 1.987, 5.68], [2.002, 1.952, 7.089], [2.002, 10.038, 7.109], [2.002, 6.062, 7.106], [6.016, 1.933, 7.119], [6.015, 10.042, 7.117], [6.015, 6.078, 7.13], [6.012, 3.997, 8.426], [1.999, 3.996, 8.422], [1.999, 12.006, 8.573], [1.999, 8.07, 8.576], [6.012, 8.1, 8.615], [6.012, 11.977, 8.628], [8.019, 3.974, 9.817], [4.004, 3.973, 9.817], [0.012, 8.196, 10.049], [3.984, 8.194, 10.05], [0.022, 11.92, 10.055], [3.974, 11.919, 10.055], [8.012, 6.032, 11.17], [4.004, 6.031, 11.17], [-0.003, 1.985, 11.281], [3.996, 1.985, 11.282], [0.226, 10.064, 11.762], [3.766, 10.062, 11.761], [6.007, 5.513, 12.422], [1.993, 5.559, 12.43], [6.009, 2.197, 12.672], [1.996, 2.258, 12.684], [6.007, 10.038, 13.047], [1.996, 10.048, 13.375], [6.01, 3.973, 14.058], [1.997, 4.041, 14.086], [1.995, 0.307, 14.576], [6.008, 0.294, 14.594], [6.009, 8.576, 14.879], [1.998, 6.368, 14.989], [6.012, 6.162, 15.07], [0.31, 9.273, 15.09], [3.682, 9.276, 15.092], [3.987, 3.241, 15.229], [0.007, 3.238, 15.227], [3.997, 0.971, 16.212], [8.022, 0.969, 16.212], [4.008, 7.111, 16.373], [8.013, 7.108, 16.372], [3.968, 10.888, 17.503], [4.006, 4.856, 17.579], [8.054, 10.885, 17.503], [8.012, 4.853, 17.576], [6.014, 7.961, 17.747], [6.011, 1.809, 17.684], [1.998, 7.892, 17.836], [1.997, 1.789, 17.676], [6.014, 10.121, 18.946], [6.01, 4.012, 18.969], [1.996, 10.104, 18.991], [1.995, 4.0, 18.965], [6.014, 0.301, 20.154], [6.017, 6.225, 20.12], [1.997, 0.296, 20.166], [1.991, 6.185, 20.167], [4.013, 9.222, 20.334], [4.007, 3.251, 20.423], [8.009, 9.241, 20.357], [8.012, 3.25, 20.423], [4.009, 1.091, 21.622], [4.01, 6.987, 21.546], [8.017, 1.098, 21.64], [8.013, 7.008, 21.559], [4.005, 10.902, 22.628], [4.012, 4.782, 22.895], [8.012, 10.923, 22.65], [8.017, 4.797, 22.872], [5.994, 7.817, 22.926], [6.01, 1.787, 23.201], [2.018, 7.827, 22.921], [2.006, 1.789, 23.195]]}, "structure_relaxed_in_r2scan": {"lattice_angstrom": [[8.027, 0.0, 0.0], [0.0, 12.04, 0.0], [-4.018, 3.212, 39.1]], "species": ["Ni", "Ni", "Ni", "Ni", "Sb", "Sb", "Sb", "Sb", "Sb", "Sb", "Sb", "Sb", "Ni", "Ni", "Ni", "Ni", "Ge", "Ge", "Ge", "Ge", "Ge", "Ge", "Ge", "Ge", "Ge", "Ge", "Ge", "Ge", "Ge", "Ge", "Ge", "Ge", "Ge", "Ge", "Ge", "Ge", "Ge", "Ge", "Ge", "Ge", "Ge", "Ge", "Ge", "Ge", "Ge", "Ge", "Ge", "Ge", "Ge", "Ge", "Ge", "Ge", "Ge", "Ge", "Ge", "Ge", "Ge", "Ge", "Ge", "Ge", "Ge", "Ge", "Ge", "Ge", "Ge", "Ge", "Ge", "Ge", "Ge", "Ge", "Ge", "Ge", "Ge", "Ge", "Ge", "Ge", "Ge", "Ge", "Ge", "Ge", "Ge", "Ge", "Ge", "Ge", "Ge", "Ge", "Ge", "Ge", "Ge", "Ge", "Ge", "Ge", "Ge", "Ge", "Ge", "Ge", "Ge", "Ge", "Ge", "Ge", "Ge", "Ge", "Ge", "Ge", "Ge", "Ge", "Ge", "Ge", "Ge", "Ge", "Ge", "Ge", "Ge", "Ge", "Ge", "Ge", "Ge", "Ge", "Ge", "Ge", "Ge", "Ge", "Ni", "Ni", "Ni", "Sb", "Sb", "Ni", "Sb", "Sb", "Sb", "Sb", "Sb", "Sb", "Ni", "Ni", "Ni", "Ni", "Sb", "Sb", "Sb", "Sb", "Sb", "Sb", "Sb", "Sb", "Ni", "Ni", "Ni", "Ni", "Sb", "Sb", "Sb", "Sb", "Sb", "Sb", "Sb", "Sb", "Ni", "Ni", "Ni", "Ni", "Sb", "Sb", "Sb", "Sb", "Sb", "Sb", "Sb", "Sb"], "cartesian_positions_angstrom": [[1.974, 6.913, -15.097], [6.048, 6.915, -15.102], [6.017, 0.775, -14.745], [2.011, 0.776, -14.737], [4.012, 6.022, -13.904], [6.013, 3.066, -13.796], [2.015, 3.064, -13.782], [8.024, 6.27, -13.65], [1.821, 8.899, -13.45], [6.213, 8.894, -13.447], [8.026, 0.1, -13.117], [4.018, 0.165, -13.107], [4.016, 8.093, -12.549], [8.023, 3.933, -12.661], [4.017, 3.974, -12.598], [8.029, 9.861, -11.908], [4.016, 10.067, -11.39], [8.028, 2.124, -11.262], [4.016, 2.125, -11.271], [4.017, 5.971, -11.234], [8.032, 5.503, -11.031], [6.299, 10.096, -10.242], [1.732, 10.097, -10.243], [2.011, 1.99, -9.856], [6.02, 1.991, -9.855], [2.028, 6.062, -9.83], [6.007, 6.061, -9.83], [6.059, 8.184, -8.597], [1.971, 8.184, -8.598], [6.06, 11.952, -8.564], [1.971, 11.952, -8.564], [2.028, 4.009, -8.45], [6.004, 4.009, -8.449], [4.015, 8.098, -7.183], [4.015, 11.988, -7.166], [8.028, 8.066, -7.12], [8.028, 12.042, -7.097], [8.029, 4.027, -7.063], [4.015, 4.012, -7.027], [4.014, 1.959, -5.692], [4.014, 6.077, -5.703], [4.014, 10.039, -5.679], [0.0, 2.004, -5.672], [0.0, 6.053, -5.682], [0.0, 10.048, -5.67], [6.02, 10.033, -4.257], [6.02, 2.007, -4.257], [6.02, 6.02, -4.257], [2.007, 10.033, -4.257], [2.007, 2.007, -4.257], [2.007, 6.02, -4.257], [6.02, 12.04, -2.838], [6.02, 4.013, -2.838], [6.02, 8.027, -2.838], [2.007, 12.04, -2.838], [2.007, 4.013, -2.838], [2.007, 8.027, -2.838], [0.0, 8.027, -1.419], [0.0, 0.0, -1.419], [0.0, 4.013, -1.419], [4.013, 8.027, -1.419], [4.013, 0.0, -1.419], [4.013, 4.013, -1.419], [0.0, 10.033, 0.0], [0.0, 2.007, 0.0], [0.0, 6.02, 0.0], [4.013, 10.033, 0.0], [4.013, 2.007, 0.0], [4.013, 6.02, 0.0], [2.007, 6.02, 1.419], [2.007, 10.033, 1.419], [2.007, 2.007, 1.419], [6.02, 6.02, 1.419], [6.02, 10.033, 1.419], [6.02, 2.007, 1.419], [2.007, 8.027, 2.838], [2.007, 12.04, 2.838], [2.007, 4.013, 2.838], [6.02, 8.027, 2.838], [6.02, 12.04, 2.838], [6.02, 4.013, 2.838], [4.013, 4.013, 4.257], [4.013, 8.027, 4.257], [4.013, 0.0, 4.257], [8.027, 4.013, 4.257], [8.027, 8.027, 4.257], [8.027, 0.0, 4.257], [4.016, 6.04, 5.69], [4.011, 10.036, 5.677], [4.017, 1.989, 5.68], [8.019, 6.04, 5.69], [8.023, 10.035, 5.678], [8.018, 1.989, 5.68], [2.003, 1.964, 7.089], [2.003, 10.047, 7.094], [2.004, 6.069, 7.109], [6.017, 1.942, 7.117], [6.016, 10.049, 7.099], [6.017, 6.086, 7.133], [6.015, 4.007, 8.426], [2.001, 4.009, 8.432], [2.001, 12.018, 8.557], [2.002, 8.082, 8.562], [6.015, 8.115, 8.603], [6.014, 11.983, 8.61], [8.016, 3.995, 9.825], [4.013, 3.994, 9.824], [0.02, 8.215, 10.028], [3.983, 8.215, 10.029], [0.023, 11.94, 10.028], [3.978, 11.941, 10.029], [8.02, 6.062, 11.194], [4.004, 6.061, 11.193], [-0.005, 2.008, 11.275], [4.001, 2.009, 11.276], [0.233, 10.093, 11.735], [3.767, 10.092, 11.735], [6.012, 5.52, 12.438], [1.999, 5.533, 12.439], [6.011, 2.189, 12.671], [1.997, 2.239, 12.669], [6.013, 10.058, 13.01], [2.0, 10.014, 13.364], [6.011, 3.976, 14.073], [1.998, 4.017, 14.101], [2.0, 0.299, 14.584], [6.009, 0.296, 14.591], [6.01, 8.564, 14.802], [2.001, 6.412, 15.001], [6.01, 6.156, 15.148], [0.304, 9.218, 15.059], [3.692, 9.223, 15.064], [3.991, 3.215, 15.279], [0.003, 3.213, 15.276], [3.999, 0.952, 16.233], [8.022, 0.948, 16.225], [4.01, 7.104, 16.43], [8.014, 7.101, 16.424], [3.967, 10.861, 17.502], [4.01, 4.857, 17.611], [8.056, 10.851, 17.49], [8.012, 4.856, 17.607], [6.015, 7.925, 17.828], [6.014, 1.797, 17.692], [1.995, 7.876, 17.888], [1.994, 1.787, 17.688], [6.017, 10.105, 18.938], [6.012, 3.997, 18.972], [1.992, 10.09, 18.988], [1.998, 3.99, 18.975], [6.018, 0.272, 20.147], [6.024, 6.183, 20.143], [1.994, 0.268, 20.156], [1.988, 6.162, 20.181], [4.016, 9.205, 20.331], [4.01, 3.221, 20.433], [8.008, 9.238, 20.378], [8.014, 3.225, 20.423], [4.008, 1.069, 21.604], [4.012, 6.975, 21.549], [8.019, 1.087, 21.62], [8.011, 7.003, 21.566], [4.013, 10.892, 22.589], [4.012, 4.782, 22.884], [8.013, 10.935, 22.635], [8.017, 4.781, 22.859], [5.988, 7.843, 22.904], [6.007, 1.786, 23.178], [2.018, 7.852, 22.892], [2.012, 1.78, 23.173]]}}], "notes_on_the_results": {"notes": ["at hole barriers under 0.02 eV the Fermi level is inside r²SCAN's own valence band, whose holes may hold the barrier up", "the search could add or remove atoms at the chemical potentials given, as if from a reservoir, and the interface energy includes what that gained; had the two crystals been their only source, with pure elements left over, the same cells would give 0.75 J/m², or less if those elements reacted in turn"]}, "run_times": ["structure search with the learned potential PET-MAD, 3 runs (108 to 170 atoms): 519 to 804 s each on 16 vCPUs (AMD EPYC).", "r²SCAN relaxation in our DFT code, 2 runs (108 to 170 atoms): 100 to 265 s each on 16 vCPUs (AMD EPYC, Intel Xeon).", "r²SCAN single point in our DFT code (108 atoms): 786 s on 16 vCPUs (Intel Xeon).", "r²SCAN single point in our DFT code (170 atoms): 171 s on 60 vCPUs (AMD EPYC)."]}